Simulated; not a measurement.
{"formula": "Ca2TiO4", "space_group": "Pnma", "property": "point defect", "of": {"defect": "V on Ti's site"}, "method": {"name": "HSE06 supercell at one k-point, with the atoms held where r²SCAN left them after a search in PBEsol, and corrected for its size", "program": "VASP 6.6.1, with our DFT code for the band gap and the permittivities, and pydefect 0.10.1 for the correction", "known_error": "Twelve levels of V to Ni in five semiconductors, none an oxide or halide, lay 0.2 eV too near the valence band on average and up to 0.75."}, "notes": ["Charges from +1 to −1 were calculated, in a supercell of 112 atoms whose images lie 12.7 Å apart. There, at one mean-value k-point, away from Γ, VASP relaxed 14 defect structures with PBEsol, and then, with r²SCAN, the best at each charge that the defect held. A relaxation stops, often at its first step in the second functional, once it is predicted to gain under 4 meV more in the first or 8 meV in the second, and that gain is counted. One that runs out of steps may have up to 50 meV left. The size correction (after Kumagai and Oba) uses a static permittivity of 8.2 to 8.6 by axis.", "Where V has a partly filled d or f shell, its levels are less sure, since its structures and spins come from semilocal functionals, and a hybrid too can misplace such a shell.", "Only the nearest neighbours are listed, so longer bonds may be left out.", "In such a compound of Ti, HSE06's gap may be too wide as well as too narrow, and the levels' depths err with it.", "The remaining notes are on the crystal's structure and ground state.", "In a wide-gap oxide of Ti, V, Nb, Ta, Mo or W, the gap in r²SCAN is typically 0 to 15% below the measured edge of absorption, by our tests."], "structure": {"cell": {"a": 11.356, "b": 6.754, "c": 5.39}, "sites": [["Ca", "4a", 0, 0, 0], ["Ca", "4c", 0.2223, 0.25, 0.4929], ["Ti", "4c", 0.4038, 0.25, 0.9351], ["O", "4c", 0.0479, 0.25, 0.7152], ["O", "4c", 0.4071, 0.25, 0.2755], ["O", "8d", 0.1633, 0.5397, 0.2802]], "relaxed_in": "r²SCAN", "starting_structure": "a guess, made by putting other elements into another crystal's structure, and relaxing or resizing it with learned potentials"}, "values": {"host_band_gap_eV": 5.83, "stable_charges": [1, 0, -1], "transition_levels": [{"charges": "+1/0", "above_valence_band_eV": 3.4, "below_conduction_band_eV": 2.43}, {"charges": "0/-1", "above_valence_band_eV": 4.62, "below_conduction_band_eV": 1.22}]}, "ground_state": {"method": "r²SCAN", "program": "our DFT code", "energy_above_hull_meV_per_atom": 0, "magnetic_order": "none"}, "notes_on_the_results": {"notes": ["VASP then ran HSE06 on three of the defect's structures and on the perfect cell, with the atoms held. Those are the states that were stable in r²SCAN or might become so, with any other spin that lay lowest in PBEsol but that neither of the two could hold, and the hybrid hasn't tested any other charge. The valence-band top is the perfect cell's highest level, moved by r²SCAN's step from its k-point to the true top, and the gap of 5.8 eV is HSE06's by our DFT code.", "As the Fermi level rises through the gap, the defect's charge goes from +1 to 0, then −1. (+1/0) lies 3.40 eV above the valence-band top and 2.43 eV below the conduction-band bottom. (0/−1) lies 4.62 eV above the valence-band top and 1.22 eV below the conduction-band bottom.", "Counting from the valence-band top, the study from r²SCAN's energies, in the same gap, has (+1/0) at 3.75 eV; (0/−1) at 4.83 eV.", "At a charge of +1, it has 4 O at 1.72 Å, where Ti had 4 O at 1.82 Å. At a charge of 0, with one unpaired electron and 94% of the atoms' spin on one V, it has 4 O at 1.78 to 1.82 Å, where Ti had 4 O at 1.82 Å. At a charge of −1, with two unpaired electrons and 96% of the atoms' spin on one V, it has 4 O at 1.88 to 1.94 Å, where Ti had 4 O at 1.82 Å."]}, "run_times": {"this_property": ["Our DFT code, r²SCAN single point (28 atoms, 24 k-points): 15 s on 4 vCPUs (AMD EPYC).", "Our DFT code, HSE06 single point (28 atoms, 18 k-points): 84 s on 16 vCPUs (AMD EPYC).", "Our DFT code, r²SCAN single point with band energies (28 atoms, 64 k-points, bands at 4 k-points): 12 s on 16 vCPUs (AMD EPYC).", "Our DFT code, r²SCAN DFPT Γ-point phonons, permittivity and Born charges with their ground state (28 atoms, 24 k-points, further k-points of its own for the field's response): 58 s on 16 vCPUs (AMD EPYC).", "pydefect, finite-size charge corrections, 15 runs: 2 to 3 s each on 4 vCPUs, summing to 38 s.", "Its runs, timed or not, include those on the perfect crystal, and the semilocal search for the defect's structures."]}}